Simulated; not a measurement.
{"formula": "Ga2Te2IBr", "space_group": "Cm", "property": "electric field gradients and quadrupole couplings", "method": {"name": "r²SCAN+rVV10", "program": "dft", "known_error": "In our tests on 74 crystals, 83 quadrupole couplings of various elements lay typically 10% from the measured ones, and within 25% four times in five, though small ones can be far off."}, "notes": ["The gradients are for atoms at rest. Vzz is the tensor's principal value of largest size. A coupling is the size of eQVzz/h, for the isotope's tabulated quadrupole moment Q (Stone, IAEA, INDC(NDS)-0833, 2021). A site's number counts its element's sites in the structure's order.", "Spin–orbit coupling is left out, which can move the gradients at and beside Te and I. In our tests it moved some heavy elements' by next to nothing, and Bi's in Bi₂Se₃ by over half.", "The remaining notes are on the crystal's structure and ground state.", "The gap in r²SCAN+rVV10 is typically 20 to 30% too narrow, by our tests.", "With spin–orbit coupling a gap in r²SCAN+rVV10 is usually too narrow, so it needn't be nearer the real one than the gap without."], "caution": "Some of these results are doubtful; see the notes after them.", "values": {"sites": {"Ga1": {"Vzz_1e21_V_per_m2": -3.08, "asymmetry": 0.14, "isotope": "69Ga", "quadrupole_coupling_size_MHz": 12.7, "highest_NQR_line_MHz": 6.39}, "Ga2": {"Vzz_1e21_V_per_m2": -2.72, "asymmetry": 0.15, "isotope": "69Ga", "quadrupole_coupling_size_MHz": 11.3, "highest_NQR_line_MHz": 5.65}, "Te1": {"Vzz_1e21_V_per_m2": -12.0, "asymmetry": 0.88}, "Te2": {"Vzz_1e21_V_per_m2": -11.6, "asymmetry": 0.83}, "I": {"Vzz_1e21_V_per_m2": 65.4, "asymmetry": 0.12, "isotope": "127I", "quadrupole_coupling_size_MHz": 1088, "highest_NQR_line_MHz": 325}, "Br": {"Vzz_1e21_V_per_m2": 42.0, "asymmetry": 0.05, "Vzz_axis": "towards a neighbouring Ga", "isotope": "79Br", "quadrupole_coupling_size_MHz": 314, "highest_NQR_line_MHz": 157}}}, "structure": {"cell": {"a": 15.564, "b": 4.091, "c": 6.696, "beta": 95.21}, "sites": [["Ga", "2a", 0, 0, 0], ["Ga", "2a", 0.3353, 0, 0.0834], ["Te", "2a", 0.499, 0, 0.2522], ["Te", "2a", 0.8365, 0, 0.8306], ["I", "2a", 0.2252, 0, 0.3345], ["Br", "2a", 0.1019, 0, 0.7696]], "relaxed_in": "r²SCAN+rVV10", "starting_structure": "a calculated one from the Open Quantum Materials Database"}, "ground_state": {"method": "r²SCAN+rVV10", "program": "dft", "energy_above_hull_meV_per_atom": 46, "magnetic_order": "none"}, "notes_on_the_results": {"notes": ["By Löwdin's projections, Br's p orbital along the axis of Vzz holds 1.53 electrons, and the two across it 1.91 each on average. These counts move charge from anions to cations, so they compare only between sites with like neighbours, and to about 0.03 electron. In our tests such counts followed large changes of a gradient, but not always those of about 10%.", "Where the asymmetry is near 1, Vzz's sign and axis say little.", "The remaining notes are on the crystal's structure and ground state.", "The crystal's relaxation moved far from the starting structure."]}, "run_times": {"this_property": ["r²SCAN+rVV10 single point with electric field gradients (6 atoms, 200 k-points): 40 s on 4 vCPUs (Intel Xeon).", "r²SCAN+rVV10 single point (6 atoms, 200 k-points): 57 s on 4 vCPUs (Intel Xeon).", "Together these used 6.5 vCPU-minutes."]}}